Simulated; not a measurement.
{"formula": "Rb7TeCl5", "space_group": "Cmcm", "property": "orbital make-up of the electronic states", "method": {"name": "r²SCAN+rVV10, with Löwdin's projections of the states", "program": "our DFT code", "known_error": "In our tests on 61 crystals, our DFT code and VASP agreed within 0.05 eV on a centre and 1 point on a share nine times in ten, but another choice of orbitals often changes a share by 10 to 60% of itself, and typically moves a centre by 0.1 eV, or by 0.3 for an early metal's d and 0.7 for a metal's p."}, "notes": ["Our DFT code projects the states on free atoms' orbitals, made orthogonal by Löwdin's method, and our own script averages over energy, so counts and shares are approximate.", "A shell's centre is the mean energy of the middle 80% of its filled states, over all its element's atoms, and its marks are the means around their 10% and 90% points. Its count includes its share of the bonds, so a formally empty shell has one too.", "Energies are from the valence-band top, and states are counted down to −17 eV. A shell may have gaps between its marks, so its centre is a mean and needn't be a level. Weight in a distant band can pull a mark far out, and the centre too.", "The shares of the highest filled and the lowest empty state are means over any states that are degenerate with them. Those within 0.3 eV can differ, since a flatter band nearby can outweigh that state.", "These states are calculated without spin–orbit coupling, which would split Rb 4p and Te 5p.", "The remaining notes are on the crystal's structure and ground state.", "The gap in r²SCAN+rVV10 is typically 20 to 30% too narrow, by our tests."], "caution": "Some of these results are doubtful; see the notes after them.", "values": {"filled_shells": {"Rb 4p": {"electrons_per_atom": 6.0, "centre_eV": -11.47, "lower_mark_eV": -11.6, "upper_mark_eV": -11.3}, "Te 5s": {"electrons_per_atom": 1.8, "centre_eV": -8.99, "lower_mark_eV": -9.6, "upper_mark_eV": -8.9}, "Te 5p": {"electrons_per_atom": 5.4, "centre_eV": -0.67, "lower_mark_eV": -0.9, "upper_mark_eV": -0.3}, "Cl 3p": {"electrons_per_atom": 5.8, "centre_eV": -3.61, "lower_mark_eV": -3.9, "upper_mark_eV": -3.4}}, "shares_within_0.3_eV_of_the_valence_band_top_percent": {"Te 5p": 95, "the rest": 5}, "shares_within_0.3_eV_of_the_conduction_band_bottom_percent": {"Te 5s": 8, "Te 5p": 3, "Cl 3p": 2, "the rest": 88}, "shares_of_the_highest_filled_state_percent": {"Te 5p": 97, "the rest": 3}, "shares_of_the_lowest_empty_state_percent": {"Te 5s": 8, "Cl 3p": 1, "the rest": 91}}, "structure": {"cell": {"a": 4.847, "b": 14.879, "c": 27.491}, "sites": [["Rb", "4c", 0, 0.4638, 0.25], ["Rb", "8f", 0, 0.0981, 0.6113], ["Rb", "8f", 0, 0.181, 0.1748], ["Rb", "8f", 0, 0.3663, 0.5348], ["Te", "4c", 0, 0.7948, 0.25], ["Cl", "4a", 0, 0, 0], ["Cl", "8f", 0, 0.2717, 0.0704], ["Cl", "8f", 0, 0.4593, 0.6412]], "relaxed_in": "r²SCAN+rVV10", "starting_structure": "a calculated one from the Alexandria database"}, "ground_state": {"method": "r²SCAN+rVV10", "program": "our DFT code", "energy_above_hull_meV_per_atom": 33, "magnetic_order": "none"}, "notes_on_the_results": {"notes": ["The highest energy at which Rb 4p holds most of the states is −11.26 eV, and the next band begins 2.20 eV above that.", "The rest of the states lies in shells that aren't named, such as most elements' outer s, or in no orbital, as between the atoms. At the conduction-band bottom it is so large that the named shells are a poor description. Most metals' empty p shells aren't projected on, so their neighbours' counts and shares take in part of that weight."]}, "run_times": {"this_property": ["Our DFT code, r²SCAN+rVV10 single point with density of states (26 atoms, 108 k-points, 432-point k-mesh for the density of states): 3.6 min on 16 vCPUs (Intel Xeon)."]}}